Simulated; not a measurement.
{"material": "amorphous SiO₂/largely crystalline HfO₂ with an oxide layer of 75% Ti and 25% Ga", "family": "dipole layers between amorphous silica and largely crystalline hafnia", "design": {"dopant": "Ga", "codopant": "Ti", "share": 75}, "added_cations_1e14_per_cm2": {"Ga": 1.81, "Ti": 5.44}, "method": "Learned potentials made this structure. NEP89 quenched the two films, and PET-MAD relaxed them, and then, with every mass set to 25 u, melted the middle of the stack at 5000 K, held it at 3200 K for 4.5 ps, cooled it to 1400 K in 9 ps and then to 100 K, and relaxed it. r²SCAN at 500 eV (PAW, Γ point, dipole correction) then relaxed it for up to 12 steps, towards 0.12 eV/Å. Atoms tagged 0 stayed where the potentials put them, and those tagged 2 moved as one body. The undoped stacks' and crystalline oxides' values were calculated beforehand in the DFT code, with the same PAW files. A threshold shift is the vacuum step of a blank, which is the same stack with a layer of HfO₂, less this stack's.", "check_against_measurements": "This method missed its check: for six elements, differences between mean shifts were 0.32 V off, where 0.25 was allowed and predicting no change gives 0.44. That supports a large change's direction, and not its size. The other quantities are unchecked. No measured shift was compared for Ga. Measured with Ti alone, in other stacks: about +0.25 V for 1 nm of its oxide (Maeng et al., Applied Physics Letters 96, 082905, 2010).", "limits": "There is no silicon channel, gate metal or fixed charge, and the layer was put at the interface by hand. The potentials have no explicit long-range electrostatics. PET-MAD's energies favour large dipoles more than r²SCAN's do, so it probably exaggerates differences between layers. The slab's free faces can set its gap. The melt's height is fixed by an assumed volume for each oxide, which the added thickness mostly repeats.", "note": "This is one small glass. Its step scatters from glass to glass by 0.6 to 1.2 V, depending on the layer, so only the mean of many is a prediction. A state's shares are as the DFT code divides it among the atoms, and another division would give other shares.", "zero_of_the_shifts": "The blank only adds HfO₂ to HfO₂, which should shift nothing, yet its vacuum step lies 0.26 ± 0.05 V from that of the stack with no layer, for an unknown cause. So the zero of these shifts is unsure by about that much, and those from the blank were mostly more negative than the measured ones.", "threshold_shift_of_all_cells_V": {"mean": 0.003, "standard_error": 0.065, "cells": 126, "mean_from_the_stack_with_no_layer": 0.259}, "r2SCAN": {"vacuum_step_hafnia_less_silica_eV": -1.91, "slab_gap_eV": 2.817, "highest_filled_state_shares": {"Si": 0.0, "O": 0.94, "Hf": 0.06, "Ti": 0.0, "Ga": 0.0}, "lowest_empty_state_shares": {"Si": 0.0, "O": 0.19, "Hf": 0.01, "Ti": 0.79, "Ga": 0.0}, "threshold_shift_V": 0.217, "largest_force_left_eV_per_angstrom": 0.11, "dopants": {"Ga": {"effective_coordination_number": 3.19, "oxygen_bond_angstrom": 1.794, "share_of_its_oxygens_on_Si": 0.71, "share_of_its_oxygens_on_Hf": 0.29}, "Ti": {"effective_coordination_number": 4.56, "oxygen_bond_angstrom": 1.882, "share_of_its_oxygens_on_Si": 0.59, "share_of_its_oxygens_on_Hf": 0.36}}, "Si_O_Si_bridges": 38, "oxygens_on_one_Si": 20, "O_O_bonds": 0}, "structure_from_the_learned_potentials": {"cell_angstrom": [10.5, 10.5, 29.0], "elements": "Si O O O O O Si O O O O O Si Si O Si O O O Si O O O Si O Si Si Si O O Si Si O Si Si Si O O O Si Si O Si O O Si O O O O O Si O Si O O O O Si O Si O Si O O O O O O O O O O O O O O O Hf Hf O O O O O Hf Hf Hf Hf O O O O O O O Hf O Hf Hf O Hf O Hf Hf O O O O O Hf O O O O O O Hf O O O Hf O O Hf Hf O Hf O O Hf O Hf Hf O Hf O O O O O O Hf Hf O Ti Ti O O Ti O O O O O Ga O O O Ga O O Ti O Ti O Ti", "tags": "11011111001111111000010010000111011000100000100000101010101000101110011111122212122121211121221121222221222111211212211212111112221221221112221111111111111111111111111", "positions_angstrom": [[8.99, 3.051, 11.251], [1.518, 3.393, 13.584], [5.498, 1.942, 7.834], [8.294, 10.301, 14.023], [4.971, 1.988, 14.866], [3.414, 8.753, 9.512], [2.795, 7.23, 9.335], [3.418, 4.91, 12.634], [8.62, 5.064, 6.735], [3.021, 6.167, 8.041], [2.583, 1.076, 15.904], [7.05, 9.541, 16.616], [3.561, 10.083, 10.467], [3.84, 0.84, 14.83], [5.025, 6.918, 12.644], [9.688, 4.383, 16.567], [6.292, 8.472, 9.434], [2.45, 4.68, 5.832], [6.457, 4.384, 8.063], [3.416, 8.642, 6.296], [3.221, 0.674, 7.474], [7.94, 5.739, 9.423], [1.993, 8.897, 7.091], [6.089, 3.212, 7.012], [9.114, 2.602, 12.781], [8.752, 9.887, 7.357], [2.376, 6.126, 6.526], [6.188, 8.374, 7.846], [5.011, 3.895, 6.008], [3.7, 1.126, 9.811], [4.425, 5.767, 11.687], [1.912, 0.109, 12.853], [9.232, 0.253, 6.057], [7.389, 4.794, 10.641], [6.408, 7.204, 13.408], [0.744, 7.982, 7.618], [3.233, 3.182, 7.827], [9.786, 8.64, 7.529], [1.178, 7.544, 9.151], [7.53, 5.58, 7.85], [8.826, 3.444, 6.636], [0.48, 1.343, 7.674], [0.002, 1.269, 6.115], [3.533, 9.895, 5.265], [3.457, 6.37, 10.534], [3.462, 3.5, 6.228], [7.404, 2.807, 6.164], [4.726, 8.61, 7.229], [8.807, 0.345, 8.676], [3.287, 2.171, 5.321], [6.89, 8.61, 12.687], [3.953, 1.818, 8.376], [9.953, 3.623, 15.224], [2.821, 0.724, 5.868], [5.825, 5.094, 11.072], [9.991, 2.781, 5.708], [3.27, 0.858, 13.336], [9.069, 2.975, 8.178], [8.367, 9.393, 12.67], [6.768, 6.92, 7.428], [9.789, 1.638, 8.735], [0.836, 6.633, 6.688], [2.099, 4.912, 13.629], [7.237, 9.408, 7.182], [2.223, 10.003, 11.396], [10.0, 2.166, 10.286], [7.656, 6.216, 13.198], [3.229, 7.18, 5.614], [1.272, 0.677, 5.354], [8.105, 10.23, 11.321], [4.535, 9.906, 15.278], [4.875, 10.025, 11.373], [1.09, 5.237, 20.101], [8.228, 5.042, 16.679], [9.194, 1.928, 20.082], [10.136, 5.398, 23.686], [2.079, 5.404, 23.725], [7.647, 3.655, 21.917], [2.574, 5.348, 17.174], [0.931, 0.148, 23.306], [6.166, 8.803, 19.801], [10.174, 3.647, 21.728], [2.08, 8.897, 23.725], [2.549, 5.298, 15.174], [4.881, 5.41, 23.667], [10.455, 0.072, 19.582], [3.512, 8.902, 22.19], [0.325, 3.527, 19.691], [2.694, 1.69, 18.053], [1.291, 0.051, 17.792], [4.882, 1.909, 23.668], [1.967, 6.884, 18.401], [10.173, 7.149, 21.729], [4.922, 7.154, 21.708], [3.955, 1.946, 19.949], [6.023, 7.439, 14.967], [8.764, 5.405, 22.213], [9.648, 6.793, 14.903], [8.764, 1.905, 22.213], [0.932, 7.15, 23.307], [7.65, 7.157, 21.917], [6.172, 0.158, 23.3], [4.881, 8.907, 23.664], [2.506, 8.858, 18.239], [0.933, 3.649, 23.307], [2.393, 0.15, 21.907], [4.921, 3.653, 21.712], [0.336, 5.527, 16.912], [9.096, 0.17, 18.021], [3.728, 5.439, 20.162], [6.174, 3.656, 23.3], [7.535, 1.774, 16.391], [4.296, 7.99, 17.488], [7.321, 5.407, 23.73], [1.994, 3.629, 18.043], [2.396, 3.653, 21.91], [10.137, 8.906, 23.685], [7.728, 8.987, 18.55], [6.714, 0.624, 18.931], [2.083, 1.899, 23.725], [3.684, 8.788, 20.021], [6.174, 7.157, 23.297], [6.206, 5.507, 19.933], [9.393, 7.456, 18.063], [4.964, 7.03, 19.417], [7.672, 5.519, 18.532], [1.034, 8.863, 19.717], [3.513, 1.902, 22.193], [7.324, 1.909, 23.735], [7.646, 0.159, 21.918], [4.877, 3.928, 19.425], [7.321, 8.908, 23.731], [3.512, 5.404, 22.193], [5.01, 0.001, 19.697], [2.393, 7.152, 21.906], [8.764, 8.908, 22.211], [9.076, 5.482, 19.953], [3.854, 10.5, 18.084], [6.732, 7.211, 18.051], [4.92, 0.155, 21.712], [10.141, 1.899, 23.681], [10.172, 0.146, 21.726], [0.214, 6.928, 19.705], [8.074, 1.989, 18.403], [8.909, 4.771, 11.491], [9.571, 6.457, 13.128], [10.358, 7.405, 16.413], [1.591, 9.614, 14.137], [9.698, 3.376, 17.936], [5.459, 8.637, 16.164], [9.75, 9.198, 15.979], [1.495, 8.353, 16.412], [9.502, 8.227, 12.61], [4.458, 5.324, 17.875], [4.536, 2.67, 17.606], [5.788, 2.266, 16.396], [1.268, 1.727, 19.656], [10.237, 1.045, 15.423], [0.839, 5.835, 13.064], [6.486, 9.524, 10.856], [0.614, 1.02, 12.82], [7.502, 3.144, 10.55], [8.582, 0.116, 15.747], [8.989, 9.059, 20.116], [1.003, 10.154, 15.756], [6.834, 3.541, 18.628], [0.031, 2.407, 13.899]]}, "structure_after_r2SCAN": {"cell_angstrom": [10.5, 10.5, 29.0], "elements": "Si O O O O O Si O O O O O Si Si O Si O O O Si O O O Si O Si Si Si O O Si Si O Si Si Si O O O Si Si O Si O O Si O O O O O Si O Si O O O O Si O Si O Si O O O O O O O O O O O O O O O Hf Hf O O O O O Hf Hf Hf Hf O O O O O O O Hf O Hf Hf O Hf O Hf Hf O O O O O Hf O O O O O O Hf O O O Hf O O Hf Hf O Hf O O Hf O Hf Hf O Hf O O O O O O Hf Hf O Ti Ti O O Ti O O O O O Ga O O O Ga O O Ti O Ti O Ti", "tags": "11011111001111111000010010000111011000100000100000101010101000101110011111122212122121211121221121222221222111211212211212111112221221221112221111111111111111111111111", "positions_angstrom": [[9.08, 3.009, 11.262], [1.724, 3.224, 13.5], [5.498, 1.942, 7.834], [8.506, 10.15, 13.999], [5.222, 1.812, 14.831], [3.482, 8.733, 9.478], [2.827, 7.227, 9.33], [3.544, 4.823, 12.558], [8.62, 5.064, 6.735], [3.021, 6.167, 8.041], [2.831, 0.925, 15.887], [7.29, 9.4, 16.59], [3.667, 10.05, 10.439], [4.07, 0.689, 14.797], [5.132, 6.846, 12.65], [9.963, 4.22, 16.553], [6.33, 8.445, 9.434], [2.45, 4.68, 5.832], [6.457, 4.384, 8.063], [3.416, 8.642, 6.296], [3.221, 0.674, 7.474], [8.003, 5.705, 9.408], [1.993, 8.897, 7.091], [6.089, 3.212, 7.012], [9.267, 2.543, 12.78], [8.752, 9.887, 7.357], [2.376, 6.126, 6.526], [6.188, 8.374, 7.846], [5.011, 3.895, 6.008], [3.71, 1.109, 9.808], [4.52, 5.739, 11.643], [2.077, -0.02, 12.859], [9.232, 0.253, 6.057], [7.48, 4.75, 10.624], [6.541, 7.096, 13.38], [0.744, 7.982, 7.618], [3.233, 3.182, 7.827], [9.786, 8.64, 7.529], [1.207, 7.554, 9.154], [7.53, 5.58, 7.85], [8.826, 3.444, 6.636], [0.48, 1.343, 7.674], [0.002, 1.269, 6.115], [3.533, 9.895, 5.265], [3.531, 6.381, 10.527], [3.462, 3.5, 6.228], [7.404, 2.807, 6.164], [4.726, 8.61, 7.229], [8.807, 0.345, 8.676], [3.287, 2.171, 5.321], [7.019, 8.512, 12.682], [3.953, 1.818, 8.376], [10.237, 3.484, 15.2], [2.821, 0.724, 5.868], [5.921, 5.078, 11.033], [9.991, 2.781, 5.708], [3.432, 0.74, 13.331], [9.069, 2.975, 8.178], [8.523, 9.247, 12.639], [6.768, 6.92, 7.428], [9.789, 1.638, 8.735], [0.836, 6.633, 6.688], [2.253, 4.762, 13.578], [7.237, 9.408, 7.182], [2.371, 9.873, 11.411], [10.074, 2.15, 10.272], [7.779, 6.099, 13.152], [3.229, 7.18, 5.614], [1.272, 0.677, 5.354], [8.271, 10.097, 11.304], [4.751, 9.744, 15.224], [5.01, 10.037, 11.312], [1.402, 5.073, 20.077], [8.487, 4.838, 16.657], [9.491, 1.759, 20.039], [10.462, 5.228, 23.645], [2.405, 5.234, 23.684], [7.973, 3.486, 21.876], [2.845, 5.184, 17.123], [1.257, -0.021, 23.265], [6.454, 8.648, 19.756], [10.499, 3.478, 21.687], [2.406, 8.728, 23.684], [2.739, 5.126, 15.113], [5.206, 5.24, 23.626], [10.743, -0.089, 19.535], [3.837, 8.733, 22.149], [0.626, 3.37, 19.653], [2.973, 1.533, 18.015], [1.56, -0.113, 17.765], [5.208, 1.74, 23.627], [2.267, 6.709, 18.362], [10.499, 6.98, 21.688], [5.248, 6.985, 21.667], [4.261, 1.782, 19.91], [6.217, 7.281, 14.959], [9.09, 5.236, 22.172], [9.807, 6.616, 14.887], [9.089, 1.736, 22.172], [1.257, 6.981, 23.266], [7.975, 6.988, 21.876], [6.498, -0.012, 23.259], [5.207, 8.738, 23.623], [2.779, 8.688, 18.209], [1.258, 3.48, 23.266], [2.719, -0.02, 21.866], [5.247, 3.483, 21.671], [0.591, 5.378, 16.907], [9.373, 0.016, 17.972], [4.039, 5.279, 20.116], [6.499, 3.487, 23.259], [7.808, 1.624, 16.348], [4.569, 7.826, 17.456], [7.647, 5.238, 23.689], [2.285, 3.476, 18.003], [2.721, 3.483, 21.869], [10.462, 8.736, 23.644], [8.008, 8.833, 18.513], [7.004, 0.472, 18.908], [2.408, 1.73, 23.684], [3.98, 8.621, 19.98], [6.499, 6.988, 23.256], [6.51, 5.342, 19.884], [9.657, 7.283, 18.037], [5.255, 6.87, 19.37], [7.969, 5.372, 18.502], [1.326, 8.696, 19.684], [3.838, 1.733, 22.152], [7.649, 1.739, 23.694], [7.971, -0.01, 21.877], [5.177, 3.767, 19.368], [7.646, 8.739, 23.69], [3.837, 5.235, 22.152], [5.298, -0.155, 19.651], [2.718, 6.983, 21.864], [9.089, 8.739, 22.17], [9.395, 5.294, 19.907], [4.125, 10.331, 18.047], [7.021, 7.056, 18.016], [5.246, -0.014, 21.67], [10.466, 1.73, 23.64], [10.497, -0.024, 21.685], [0.524, 6.751, 19.66], [8.359, 1.829, 18.366], [9.032, 4.717, 11.449], [9.704, 6.298, 13.096], [10.585, 7.253, 16.358], [1.786, 9.469, 14.13], [10.001, 3.191, 17.891], [5.697, 8.51, 16.142], [9.987, 9.038, 15.959], [1.731, 8.188, 16.391], [9.643, 8.068, 12.588], [4.732, 5.146, 17.814], [4.816, 2.503, 17.559], [6.064, 2.12, 16.342], [1.567, 1.562, 19.625], [10.468, 0.895, 15.401], [0.973, 5.673, 13.046], [6.614, 9.474, 10.852], [0.751, 0.855, 12.802], [7.575, 3.098, 10.59], [8.82, -0.028, 15.717], [9.28, 8.907, 20.07], [1.23, 10.01, 15.757], [7.12, 3.377, 18.589], [0.22, 2.277, 13.849]]}, "run_times": ["melt and quench of 2 cells with the learned potential PET-MAD, 64 runs (167 atoms): 2,525 to 5,817 s each on 4 vCPUs (AMD EPYC, Intel Xeon).", "r²SCAN relaxation, 128 runs (167 atoms): 104 to 1,191 s each on 16 vCPUs (AMD EPYC, Intel Xeon).", "HSE06 single point, 4 runs (167 atoms): 773 to 1,158 s each on 16 vCPUs (Intel Xeon)."]}